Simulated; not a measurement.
{"formula": "TiRuP", "space_group": "Pnma", "property": "relaxed structure and formation energy", "method": {"name": "r²SCAN", "program": "dft", "known_error": "On compounds other than oxides and halides in our tests, it missed measured formation enthalpies by 0.06 eV per atom and volumes by 1.6% on average. Its competing phases and elements may have used any of our builds. Put on one zero, their energies agreed within 0.13 meV per atom in nine of ten, but about one magnetic run in fifty ended in another state."}, "notes": ["A learned potential took the relaxation's first steps, and DFT finished it. No distortion of lower symmetry was looked for, except any that an order of spins or orbitals brings, so the crystal may be unstable against one.", "The hull is built from a list of measured and predicted phases of these elements, in the same method. Most of those were relaxed by a learned potential and then loosely by DFT, which in a few left the potential's cell as it was.", "In our tests the cohesive energies of 22 transition metals missed by 0.4 eV per atom on average, and a compound carries its elements' errors in proportion.", "The states at the Fermi level are averaged over about 0.1 eV.", "The formation energy is relative to ω-Ti (lower in r²SCAN than its usual form), hcp Ru and black P (measured enthalpies usually start from red P or else from white P, which lies higher)."], "structure": {"cell": {"a": 6.168, "b": 3.755, "c": 7.092}, "sites": [["Ti", "4c", 0.0255, 0.25, 0.1783], ["Ru", "4c", 0.1547, 0.25, 0.5599], ["P", "4c", 0.2701, 0.25, 0.8747]], "relaxed_in": "r²SCAN", "before_relaxation": {"source": "a calculated one from the Alexandria database", "space_group": "Pnma", "cell": {"a": 6.187, "b": 3.776, "c": 7.135}, "sites": [["Ti", "4c", 0.0256, 0.25, 0.1778], ["Ru", "4c", 0.1554, 0.25, 0.5595], ["P", "4c", 0.2696, 0.25, 0.8744]]}}, "values": {"formation_energy_eV_per_atom": -1.112, "energy_above_hull_meV_per_atom": 0, "cohesive_energy_eV_per_atom": 5.9, "band_gap_eV": 0.0, "states_at_fermi_level_per_eV_per_atom": 0.72, "unenhanced_sommerfeld_coefficient_mJ_per_K2_per_mol_of_atoms": 1.7, "density_g_per_cm3": 7.28, "volume_Å3_per_atom": 13.69, "magnetic_order": "none", "dimensions_of_bonding": 3, "is_polar": false, "nearest_neighbours_Å": {"Ru–P": 2.34, "Ti–P": 2.63}, "neighbours": {"Ti": "5 P (1 at 2.63, 2 at 2.64 and 2 at 2.66 Å), 6 Ru at 2.82 to 2.86 Å and 4 Ti (2 at 3.17 and 2 at 3.25 Å) [1 more P at 3.54 Å]", "Ru": "4 P (3 at 2.34 and 1 at 2.42 Å), 2 Ru at 2.81 Å and 6 Ti at 2.82 to 2.86 Å [RuP₄ tetrahedron, angles 97 to 118°]", "P": "4 Ru (3 at 2.34 and 1 at 2.42 Å) and 5 Ti (1 at 2.63, 2 at 2.64 and 2 at 2.66 Å)"}, "lowest_mixture_of_other_formulas": [{"formula": "Ti3Ru5P4", "space_group": "Pm", "share_of_atoms": 0.667, "formation_energy_eV_per_atom": -0.973, "structure_is_by_analogy": true}, {"formula": "TiP", "space_group": "P6_3/mmc", "share_of_atoms": 0.222, "formation_energy_eV_per_atom": -1.314, "structure_is_from": "the Materials Project"}, {"formula": "TiRu", "space_group": "Pm-3m", "share_of_atoms": 0.111, "formation_energy_eV_per_atom": -0.839, "structure_is_from": "the Materials Project"}], "energy_above_that_mixture_meV_per_atom": -77}, "measured": ["Measured on TiRuP (P-62m): band gap 0 eV (a metal, no gap).", "Measured on TiRuP (phase not stated): band gap 0 eV (a metal, no gap)."], "notes_on_the_results": {"notes": ["Through its 5 P, Ti shares edges with 6 Ti and 6 Ru, and corners with 8 Ti (Ti–P–Ti 135 to 139°) and 8 Ru. Through its 4 P, Ru shares edges with 6 Ti and 2 Ru, and corners with 8 Ti and 8 Ru (Ru–P–Ru 107 to 127°).", "Another structure of this formula, one built by analogy with a form of TiRuAs, in space group Ima2, lies 11 meV per atom above the crystal.", "The relaxed crystal is itself among the listed phases, one built by analogy with a form of TiFeP.", "No lower state came from starting with parallel or opposed spins."]}, "run_times": {"relaxation_and_ground_state": ["The learned potential PET-MAD, first guess at the structure, which DFT may not use (12 atoms): 12 s on 4 vCPUs (AMD EPYC).", "r²SCAN single point, 9 runs (12 atoms): from 10 s (200 k-points, light settings) to 26 s (200 k-points, spin-polarised, light settings) on 4 vCPUs (AMD EPYC), summing to 2.8 min.", "r²SCAN single point, 3 runs (spin-polarised, light settings): from 10 s (12 atoms, 200 k-points) to 26 s (24 atoms, 120 k-points) on 16 vCPUs (AMD EPYC), summing to 55 s.", "r²SCAN relaxation (12 atoms, 224 k-points, 6 steps): 10 s on 16 vCPUs (AMD EPYC).", "r²SCAN single point with band energies (12 atoms, 280 k-points, bands at 246 k-points): 12 s on 16 vCPUs (AMD EPYC).", "Together these used 33 vCPU-minutes."]}}